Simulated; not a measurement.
{"series": "Competing phases: rutile TiO₂ with 1 M for Ti and 2 interstitial H in 16 formula units, in the lowest arrangement found, stress-free", "what_changes": "M", "about": "These values are gathered from the members' own records, and the series may have further members that aren't given here. A pair of members is compared in the methods that have both. The methods disagree on it if two put it in opposite orders, each by more than any stated margin, and it's otherwise too close to tell if one is within that margin. Signs are counted likewise. A percentage is null where the mean size is within the margin. Agreement between methods doesn't show that they're right.", "quantities": [{"quantity": "the anatase phase's energy over the rutile one's, in meV per formula unit", "methods_and_checks": ["DFT in VASP at 0 K, in small ordered cells, from structures that the learned potential PET-MAD proposed. Each functional has its own relaxations, but for HSE06, which is on the r²SCAN+rVV10 structures. Of the checks against measurements that bear on such cells, r²SCAN+rVV10 passed none and missed 1, as the members' records say. A doped cell is one arrangement in one shape of cell, either of which can decide the sign of a change. Every method here puts undoped anatase, brookite and α-PbO₂-type TiO₂ below rutile, though all three are measured to lie above it."], "members": [{"member": "Ba", "note": "The rutile cell ends in another form in PBEsol than in r²SCAN+rVV10 and the LDA, so their values are for different structures, in which some distances differ by about 1.3 Å or more, even at one volume. The rutile cell is partly rebuilt, since in r²SCAN+rVV10 and the LDA its framework has 2 bonds that the ideal phase lacks. The rutile cell is partly rebuilt, since in PBEsol its framework has 1 bond that the ideal phase lacks. HSE06's energy for the rutile cell isn't for the form that r²SCAN+rVV10 kept, but for another of that functional's relaxed forms, which HSE06 puts 6 meV per formula unit lower.", "r²SCAN+rVV10": -62.8, "PBEsol": -105.5, "LDA": -80.7, "HSE06": -142.5}, {"member": "Be", "note": "The rutile cell is partly rebuilt, since its framework has 1 bond that the ideal phase lacks. ", "r²SCAN+rVV10": 28.5, "PBEsol": -20.9, "LDA": 2.2, "HSE06": -50.0}, {"member": "Ca", "r²SCAN+rVV10": 4.1, "PBEsol": -49.9, "LDA": -22.2, "HSE06": -82.3}, {"member": "Mg", "r²SCAN+rVV10": 20.1, "PBEsol": -33.5, "LDA": -9.1, "HSE06": -60.0}, {"member": "Pb", "r²SCAN+rVV10": -18.7, "PBEsol": -68.7, "LDA": -37.1, "HSE06": -113.1}, {"member": "Sr", "r²SCAN+rVV10": -19.5, "PBEsol": -70.9, "LDA": -40.6, "HSE06": -110.8}, {"member": "Zn", "r²SCAN+rVV10": 25.9, "PBEsol": -29.5, "LDA": -4.1, "HSE06": -56.3}], "agreement": {"margin": 1.5, "all methods": {"on_each_member's_sign": {"agree": 3, "disagree": 4}, "on_each_pair's_order": {"agree": 20, "disagree": 1}}, "PBEsol against r²SCAN+rVV10": {"on_each_member's_sign": {"agree": 3, "disagree": 4}, "on_each_pair's_order": {"agree": 20, "disagree": 0, "too_close_to_tell": 1}, "mean_difference": -50.9, "mean_absolute_difference_as_percent_of_the_mean_size": 198.5, "mean_absolute_difference_in_changes_between_members_as_percent_of_their_mean_size": 12.6}, "LDA against r²SCAN+rVV10": {"on_each_member's_sign": {"agree": 4, "disagree": 3}, "on_each_pair's_order": {"agree": 20, "disagree": 0, "too_close_to_tell": 1}, "mean_difference": -24.2, "mean_absolute_difference_as_percent_of_the_mean_size": 94.2, "mean_absolute_difference_in_changes_between_members_as_percent_of_their_mean_size": 15.6}, "HSE06 against r²SCAN+rVV10": {"on_each_member's_sign": {"agree": 3, "disagree": 4}, "on_each_pair's_order": {"agree": 20, "disagree": 0, "too_close_to_tell": 1}, "mean_difference": -84.7, "mean_absolute_difference_as_percent_of_the_mean_size": 330.0, "mean_absolute_difference_in_changes_between_members_as_percent_of_their_mean_size": 19.1}}}]}